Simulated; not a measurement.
{"formula": "AcPuN2I", "space_group": "P2_1/m", "property": "effective masses", "method": {"name": "r²SCAN+rVV10 without spin–orbit coupling or phonons, as the bare bands' conductivity masses, averaged over each edge's carriers at 300 K", "program": "The DFT code and BoltzTraP2 26.3.1"}, "notes": ["A carrier's mass is the harmonic mean over directions.", "The distance to the next band is the least at one k-point, among the states within 0.1 eV of the edge.", "The masses are averaged over magnetic domains.", "The moments are held in their order, which a real crystal may have lost at 300 K. Another order, even of nearly the same energy, can halve or double a heavy mass.", "Values are capped at 50 mₑ. A heavier mass is only rough, and the interpolation's noise can make it far too light.", "The magnetic cell is 4 times as large as the crystal's primitive cell. That folds the bands, so the next band can be the same one, brought from another wavevector.", "In reality an actinide's 5f bands are much changed by spin–orbit coupling and by correlation, which are left out, so the figures for any edge that is made of them are only a rough guide.", "The remaining notes are on the crystal's structure and ground state.", "A partly filled 5f shell has several states in r²SCAN, and a calculation can end in one that is up to 0.1 eV per atom above the lowest, with another gap and another ranking of the magnetic orders.", "r²SCAN puts the filled 5f levels of plutonium too high and the empty ones too low, so the real gap may be much wider than r²SCAN's, as it was by 1.5 to 2 eV in our tests of three dioxides.", "r²SCAN+rVV10 can choose the wrong magnetic order, or give one to a crystal that really has none."], "caution": "Some of these results are doubtful; see the notes after them.", "values": {"electron_mass_mₑ": "over 50", "electron_masses_by_direction_mₑ": {"along b": "over 50", "at 4° from [10−1]": "over 50", "at 8° from [101]": "over 50"}, "electron_density_of_states_mass_mₑ": 20, "effective_density_of_conduction_states_at_300_K_per_cm3": 2.2e+21, "distance_to_the_next_conduction_band_of_its_spin_eV": 0.0, "hole_mass_mₑ": 9.1, "hole_masses_by_direction_mₑ": {"along c": 3.4, "along b": 34, "normal to the bc plane": "over 50"}, "hole_density_of_states_mass_mₑ": 7.0, "effective_density_of_valence_states_at_300_K_per_cm3": 4.6e+20, "distance_to_the_next_valence_band_of_its_spin_eV": 0.11}, "structure": {"cell": {"a": 7.577, "b": 4.256, "c": 8.142, "beta": 106.81}, "sites": [["Ac", "2e", 0.1695, 0.25, 0.4221], ["Pu", "2e", 0.1333, 0.25, 0.9127], ["N", "2e", 0.9762, 0.25, 0.1008], ["N", "2e", 0.9974, 0.25, 0.6431], ["I", "2e", 0.5416, 0.25, 0.2364]], "relaxed_in": "r²SCAN+rVV10", "starting_structure": "a calculated one from the Alexandria database"}, "ground_state": {"method": "r²SCAN+rVV10", "program": "dft", "energy_above_hull_meV_per_atom": 1, "magnetic_order": "antiferromagnetic"}, "notes_on_the_results": {"notes": ["Electrons: 79 mₑ along b, 96 at 4° from [10−1] and 220 at 8° from [101], with a harmonic mean of 110. Their density-of-states mass, with all bands and valleys, is 19.8 mₑ. At the edge's own wavevector, the next band of its spin lies 0.03 eV higher. Among the states within 0.1 eV of the edge, that vertical distance falls to zero.", "Holes: 3.41 mₑ along c, 34.2 along b and 110 normal to the bc plane, with a harmonic mean of 9.05. Their density-of-states mass, with all bands and valleys, is 6.97 mₑ. At the edge's own wavevector, the next band of its spin lies 0.20 eV lower. Among the states within 0.1 eV of the edge, that vertical distance falls to about 0.11 eV.", "The gap of these bands, 0.65 eV, is well under HSE06's, 1.87, so their edges may be other states than the real ones, or have other shapes.", "The remaining notes are on the crystal's structure and ground state.", "The ground state's moments on plutonium are the spins alone, without the orbital moments that spin–orbit coupling brings. The real moments on plutonium, and their order, may be quite different, or they may vanish.", "In its magnetic order, a distortion strains the crystal by up to 0.5% and shifts atoms by up to 0.03 Å, which is averaged out in the structure that is given.", "The ground state's band edges weren't searched for again with spin–orbit coupling, so its gap with that may be too wide."], "on_the_method": {"known_error": "We have no test on magnets or on bands as narrow as its electrons' and holes', whose masses depend strongly on the functional, and whose real carriers often hop as small polarons."}}, "run_times": {"this_property": ["r²SCAN+rVV10 single point with band energies, 7 runs (40 atoms, 48 k-points, spin-polarised): from 12 min (bands at 1 k-point) to 54 min (bands at 160 k-points) on 16 vCPUs, summing to 3.6 h.", "BoltzTraP2, band interpolation and Boltzmann transport (40 atoms, 28 bands, 199 irreducible k-points): 4 s on 4 vCPUs (AMD EPYC).", "Together these used 58 vCPU-hours."]}}